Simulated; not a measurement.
{"formula": "K2YbMgBi2", "space_group": "P-4m2", "property": "lattice thermal conductivity", "of": {"temperature_K": 300}, "method": {"name": "the phonons' Boltzmann equation with three-phonon, four-phonon and isotope scattering, and wave-like tunnelling between branches, on forces from r²SCAN+rVV10", "program": "The DFT code, phono3py 4.13 and FourPhonon 1.3, with our own scripts for the force constants", "known_error": "In our test of r²SCAN near 300 K on 44 crystals that are bonded in three dimensions, it lay typically 13% above single crystals' measured values and 50% above polycrystals', and one in ten was off by a factor of 2."}, "notes": ["The crystal is taken as perfectly ordered, and any mixing of its elements on one kind of site, as in a solid solution, would usually lower the conductivity, and greatly if their masses differ widely.", "The conductivity is a mean over directions, for the perfect lattice as it is at 0 K, whether or not that survives to this temperature.", "The force constants were fitted to the forces in 156 randomly displaced supercells, without the long-range forces of Born charges, for which the crystal's gap in r²SCAN+rVV10 is too narrow.", "The strongest bonds set the cubic forces' share, which says little of a loosely held atom.", "The carriers' medians are weighted by the heat that each mode carries, and that of the free path needn't be the product of the other two. These medians follow whichever modes still carry the heat, so more scattering can raise them.", "The carriers' speed along a direction is only its part that way, and the figures that name no direction are of the mean.", "Branches are counted from the lowest at each wavevector.", "The phonons' mesh has 2,025 wavevectors, and a listed mode's share of the heat is that of all its equivalent wavevectors together. The modes nearest Γ also stand for the longer waves that the mesh misses, so their shares, and those of the lowest frequencies, depend on the mesh.", "Tunnelling between branches is in the conductivity, and is left out of the shares of the heat and of the medians.", "Wavevectors q are in the reciprocal axes of the conventional cell.", "The vibrations are calculated without spin–orbit coupling, which can shift them with such heavy atoms.", "The remaining notes are on the crystal's structure and ground state.", "r²SCAN binds trivalent Yb too weakly, by about 0.6 eV for each Yb atom beyond its usual error, and divalent YbCl₂ by 0.4, in our tests against measurement.", "r²SCAN puts ytterbium's filled 4f states too high, so the real gap may be much wider than r²SCAN's.", "The ground state's two gaps alone don't show whether spin–orbit coupling has inverted the bands.", "With spin–orbit coupling a gap in r²SCAN+rVV10 is usually too narrow, unless the bands are inverted, so it needn't be nearer the real one than the gap without."], "values": {"conductivity_W_per_m_K": 1.6, "conductivity_by_axis_W_per_m_K": {"a": 1.9, "b": 1.9, "c": 0.94}, "isotopically_pure_conductivity_W_per_m_K": 1.6, "conductivity_in_100_nm_grains_W_per_m_K": 1.0, "conductivity_by_axis_within_one_100_nm_grain_W_per_m_K": {"a": 1.3, "b": 1.3, "c": 0.55}, "frequency_below_which_heat_is_carried_in_100_nm_grains_cm-1": {"50%": 31, "90%": 83}, "percent_of_heat_by_the_lowest_three_branches_in_100_nm_grains": 82, "lattice_thermal_diffusivity_mm2_per_s": 1.4, "isochoric_heat_capacity_MJ_per_m3_K": 1.13, "heat_carriers": {"median_free_path_nm": 39, "median_speed_km_per_s": 1.4, "median_lifetime_ps": 24, "percent_of_heat_capacity_that_carries_half_the_heat": 1.1}, "heat_carriers_along_the_best_direction": {"median_speed_km_per_s": 1.2, "median_lifetime_ps": 21, "percent_of_heat_capacity_that_carries_half_the_heat": 0.79}, "heat_carriers_along_the_worst_direction": {"median_speed_km_per_s": 1.0, "median_lifetime_ps": 38, "percent_of_heat_capacity_that_carries_half_the_heat": 0.29}, "frequency_below_which_heat_is_carried_cm-1": {"50%": 24, "90%": 56}, "percent_of_heat_by_frequency_cm-1": {"0 to 10": 10, "10 to 20": 32, "20 to 30": 20, "30 to 40": 16, "40 to 50": 9, "50 to 60": 3, "60 to 70": 1, "70 to 80": 1, "80 to 90": 1, "90 to 100": 1, "over 100": 4}, "percent_of_heat_by_branch": {"1": 29, "2": 28, "3": 31, "4": 2, "5": 1, "6": 1, "7 to 18": 7}, "modes_that_carry_the_most_heat": [{"branch": 3, "at": "q = (1/15, 0, 0)", "equivalent_wavevectors": 4, "frequency_cm-1": 13, "speed_km_per_s": 2.8, "lifetime_ps": 130, "percent_of_heat": 4.8}, {"branch": 3, "at": "q = (1/15, 0, 1/9)", "equivalent_wavevectors": 8, "frequency_cm-1": 16, "speed_km_per_s": 2.5, "lifetime_ps": 76, "percent_of_heat": 3.6}, {"branch": 1, "at": "q = (1/15, 0, 1/9)", "equivalent_wavevectors": 8, "frequency_cm-1": 9, "speed_km_per_s": 1.5, "lifetime_ps": 150, "percent_of_heat": 2.6}, {"branch": 1, "at": "q = (1/15, 0, 0)", "equivalent_wavevectors": 4, "frequency_cm-1": 6, "speed_km_per_s": 1.3, "lifetime_ps": 270, "percent_of_heat": 2.3}, {"branch": 2, "at": "q = (1/15, 1/15, 1/9)", "equivalent_wavevectors": 8, "frequency_cm-1": 12, "speed_km_per_s": 1.7, "lifetime_ps": 98, "percent_of_heat": 1.9}, {"branch": 3, "at": "q = (1/15, 1/15, 1/9)", "equivalent_wavevectors": 8, "frequency_cm-1": 20, "speed_km_per_s": 2.5, "lifetime_ps": 42, "percent_of_heat": 1.8}, {"branch": 3, "at": "q = (0, 0, 1/9)", "equivalent_wavevectors": 2, "frequency_cm-1": 11, "speed_km_per_s": 2.5, "lifetime_ps": 110, "percent_of_heat": 1.6}, {"branch": 2, "at": "q = (1/15, 1/15, 0)", "equivalent_wavevectors": 4, "frequency_cm-1": 11, "speed_km_per_s": 1.8, "lifetime_ps": 120, "percent_of_heat": 1.5}], "heat_capacity_weighted_anharmonic_linewidth_percent_of_frequency": 1.7, "cubic_forces_at_classical_thermal_displacements_percent_of_harmonic": 21, "four_phonon_percent_of_heat_carrying_phonons_scattering": 8, "tunnelling_percent_of_conductivity": 3}, "structure": {"cell": {"a": 5.054, "c": 8.433}, "sites": [["K", "2g", 0, 0.5, 0.3568], ["Yb", "1a", 0, 0, 0], ["Mg", "1b", 0.5, 0.5, 0], ["Bi", "2g", 0, 0.5, 0.789]], "relaxed_in": "r²SCAN+rVV10", "starting_structure": "a calculated one from the Open Quantum Materials Database"}, "ground_state": {"method": "r²SCAN+rVV10", "program": "dft", "energy_above_hull_meV_per_atom": 0, "magnetic_order": "none"}, "notes_on_the_results": {"notes": ["The conductivity would be 10% higher without four-phonon scattering, and unchanged in the relaxation-time approximation.", "Our own correction for the longest sound waves, which phono3py's mesh samples poorly, gives 10% of the conductivity.", "The grains' walls are taken to scatter every phonon. The conductivity in grains includes 0.05 W/(m K) of tunnelling, which was calculated again with the walls' scattering added to the modes' widths. The values by axis within one grain include tunnelling.", "By the fitted force constants, the lowest optical mode at Γ is 56 cm⁻¹, moving the atoms mostly perpendicular to c, with 83% of its kinetic energy on Bi and 11% on Yb; and the lowest mode of the waves that double the cell, at Z, is 17 cm⁻¹, moving the atoms mostly perpendicular to c, with 64% of its kinetic energy on Bi and 27% on Yb. Under 40 cm⁻¹ the fit can be off by tens of cm⁻¹, and can hide a weak instability. A mode can be low because its atoms are heavy, so these shares needn't show which atom is held most loosely.", "A separate calculation of its harmonic spectrum, by frozen waves, found no imaginary mode at its own wavevectors."]}, "run_times": {"this_property": ["Drawing of randomly displaced supercells: 1 s on 4 vCPUs (AMD EPYC).", "r²SCAN+rVV10 single point, 160 runs: from 8 s (18 atoms, 36 k-points) to 76 s (30 atoms, 3×3×3 k-mesh) on 16 vCPUs, summing to 60 min.", "phono3py and FourPhonon, phonon Boltzmann transport with three-phonon scattering and randomly sampled four-phonon processes, after a fit of force constants to given forces (6 atoms, 2,025 three-phonon q-points): 3.2 min on 16 vCPUs (Intel Xeon).", "Together these used 17 vCPU-hours."]}}